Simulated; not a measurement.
{"formula": "CoSc7Br12", "space_group": "R-3", "property": "band gap", "method": {"name": "HSE06, without phonons or spin–orbit coupling, but for the values that name the coupling", "program": "dft", "known_error": "In our tests on eight compounds of Cr, Fe, Co or Ni without moments, HSE06's gap was always wider than the measured one, by 0.5 to 2.3 eV, about as much as it lay above plain r²SCAN's."}, "notes": ["If this gap lies between the filled and the empty d levels of Co, HSE06 may overstate it, since in pyrite it sets such levels over 1 eV farther apart than GW does (Zhang and Jiang, 2021, Front. Chem. 9, 747972).", "HSE06's band edges were sought on its k-mesh, at points where the ground state's bands lie at or near their edges, and where its own levels pointed to a narrower gap. So a place that symmetry doesn't fix is usually taken from those bands, and is only rough.", "The change that spin–orbit coupling makes to the gap is from HSE06 made self-consistent with it.", "Coordinates of k are in the reciprocal axes of the conventional cell."], "values": {"band_gap_eV": 0.65, "gap_type": "indirect", "valence_top_at": "near k = (0.33, 0, 0.1)", "conduction_bottom_at": "zone-boundary point k = (0.5, 0, 0.5)", "least_direct_gap_eV": 0.68, "least_direct_gap_at": "zone-boundary point k = (0.5, 0, 0.5)", "band_gap_with_spin_orbit_eV": 0.65, "valence_top_with_spin_orbit_at": "Γ", "least_direct_gap_with_spin_orbit_eV": 0.68}, "structure": {"cell": {"a": 13.754, "c": 9.57}, "sites": [["Co", "3a", 0, 0, 0], ["Sc", "3b", 0, 0, 0.5], ["Sc", "18f", 0.0444, 0.1609, 0.8593], ["Br", "18f", 0.0198, 0.5874, 0.6587], ["Br", "18f", 0.0501, 0.1761, 0.3383]], "relaxed_in": "r²SCAN+rVV10", "starting_structure": "a calculated one from the Materials Project"}, "ground_state": {"method": "r²SCAN+rVV10", "program": "dft", "energy_above_hull_meV_per_atom": 0, "band_gap_eV": 0.22, "magnetic_order": "none"}, "notes_on_the_results": {"notes": ["At their nearest, the two edges' k-points lie 0.28 Å⁻¹ apart."]}, "run_times": {"this_property": ["HSE06 single point with band energies, 4 runs (20 atoms): from 23 s (2×2×2 k-mesh, bands at 2 k-points) to 67 s (28 k-points, bands at 7 k-points) on 16 vCPUs (AMD EPYC), summing to 3.0 min.", "HSE06 single point, 2 runs (20 atoms): 47 s (2×2×2 k-mesh) and 3.1 min (28 k-points) on 16 vCPUs (AMD EPYC).", "r²SCAN+SOC single point with band energies (20 atoms, 3×3×3 k-mesh, with a search for the band edges over many further k-points): 20 s on 16 vCPUs (AMD EPYC).", "HSE06+SOC single point with band energies, 2 runs (20 atoms, 2×2×2 k-mesh): 90 s (bands at 1 k-point) and 3.4 min (bands at 9 k-points) on 32 vCPUs (AMD EPYC).", "r²SCAN single point (20 atoms, 3×3×3 k-mesh): 15 s on 4 vCPUs (AMD EPYC).", "r²SCAN single point (20 atoms, 100 k-points): 12 s on 16 vCPUs (AMD EPYC).", "r²SCAN single point with band energies, 2 runs (20 atoms, 54 k-points): 12 s (bands at 53 k-points) and 16 s (bands at 59 k-points) on 16 vCPUs (AMD EPYC).", "Together these used 4.7 vCPU-hours."]}}